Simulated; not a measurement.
{"formula": "MnFeCl4", "space_group": "C2/m", "property": "band gap", "method": {"name": "HSE06, without phonons or spin–orbit coupling", "program": "dft", "known_error": "In our tests on 44 magnetic insulators of 3d metals, HSE06 missed the measured gap, mostly an edge of absorption, by 0.7 eV on average, and was usually too wide."}, "notes": ["The least direct gap is taken within one spin.", "HSE06's band edges were sought on its k-mesh, at points where the ground state's bands lie at or near their edges, and where its own levels pointed to a narrower gap. So a place that symmetry doesn't fix is usually taken from those bands, and is only rough.", "Excitations within a partly filled d shell can absorb light far below this gap.", "Coordinates of k are in the reciprocal axes of the conventional cell.", "The remaining notes are on the crystal's structure and ground state.", "r²SCAN+U+rVV10 can choose the wrong magnetic order, or give one to a crystal that really has none.", "With a U, an order of the d orbitals can distort a crystal far more than it really does."], "caution": "The crystal's structure or ground state is in some doubt; see the notes after the results.", "values": {"band_gap_eV": 3.25, "gap_type": "indirect", "valence_top_at": "near k = (0.83, 0.3, −0.5)", "conduction_bottom_at": "zone-boundary point k = (0.5, 0.5, 0)", "least_direct_gap_eV": 3.3, "least_direct_gap_at": "zone-boundary point k = (0.5, 0.5, −0.5)", "sizes_of_the_largest_moments_within_atomic_spheres_μB": {"Mn": 4.49, "Fe": 3.63}}, "structure": {"cell": {"a": 6.341, "b": 3.613, "c": 11.812, "beta": 100.31}, "sites": [["Mn", "2a", 0, 0, 0], ["Fe", "2d", 0, 0.5, 0.5], ["Cl", "4i", 0.1265, 0, 0.3831], ["Cl", "4i", 0.2921, 0, 0.8782]], "relaxed_in": "r²SCAN+U+rVV10 (U = 1.7 eV on Mn and 2.5 eV on Fe)", "starting_structure": "a calculated one, made by putting other elements into a structure from the Materials Project or the Crystallography Open Database and relaxing it with the learned potential PET-OMat"}, "ground_state": {"method": "r²SCAN+U+rVV10", "program": "dft", "energy_above_hull_meV_per_atom": 3, "band_gap_eV": 2.63, "magnetic_order": "ferrimagnetic", "kind_of_order_is_decided_in_this_method": false}, "notes_on_the_results": {"notes": ["Both edges belong to the majority spin.", "The remaining notes are on the crystal's structure and ground state.", "The crystal's structure is within 0.1 Å of space group R-3m.", "The crystal's relaxation began in space group R-3m with 6 atoms in the primitive cell, and didn't keep that symmetry.", "The magnetic order is undecided, since the lowest states are too close to rank with confidence."]}, "run_times": {"this_property": ["HSE06 single point with band energies (6 atoms, 60 k-points, bands at 5 k-points, spin-polarised): 26 s on 16 vCPUs (AMD EPYC)."]}}